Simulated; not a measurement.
{"formula": "Al3O3N", "space_group": "Pnma", "property": "band gap", "method": {"name": "HSE06, without phonons or spin–orbit coupling, but for the values that name the coupling", "program": "dft"}, "values": {"band_gap_eV": 5.89, "gap_type": "direct", "valence_top_at": "Γ", "conduction_bottom_at": "Γ", "least_direct_gap_eV": 5.89, "band_gap_with_spin_orbit_eV": 5.89}, "structure": {"cell": {"a": 5.66, "b": 5.612, "c": 7.997}, "sites": [["Al", "4a", 0, 0, 0], ["Al", "4c", 0.007, 0.25, 0.3822], ["Al", "4c", 0.25, 0.25, 0.7429], ["O", "4c", 0.2405, 0.25, 0.9875], ["O", "8d", 0.0017, 0.0135, 0.7539], ["N", "4c", 0.2729, 0.25, 0.5084]], "relaxed_in": "r²SCAN", "starting_structure": "a calculated one from the Alexandria database"}, "ground_state": {"method": "r²SCAN", "program": "dft", "energy_above_hull_meV_per_atom": 53, "band_gap_eV": 5.05, "magnetic_order": "none"}, "notes_on_the_results": {"notes": ["Spin–orbit coupling doesn't change the gap in r²SCAN on this structure, and so is taken not to change HSE06's."], "on_the_method": {"known_error": "In our tests on crystals other than halides to which it gave 4 to 6 eV, HSE06 missed 14 measured band gaps by 0.4 eV on average, nearly always too narrow, and 28 edges of absorption by as much, either way."}}, "run_times": {"this_property": ["HSE06 single point (28 atoms, 24 k-points): 17 s on 16 vCPUs (AMD EPYC).", "r²SCAN+SOC single point with band energies (28 atoms, 36 k-points, with a search for the band edges): 2.3 min on 16 vCPUs (AMD EPYC).", "Together these used 42 vCPU-minutes.", "Of these, the runs added for a study of the band edges with spin–orbit coupling used 37 vCPU-minutes."]}}